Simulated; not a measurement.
{"formula": "RbAuI2Br", "space_group": "C2/m", "property": "refractive index and optical absorption", "method": {"name": "r²SCAN+rVV10 by independent particles, moved to HSE06's gap, without excitons, local fields, phonons or spin–orbit coupling", "program": "dft", "known_error": "In our tests on 54 crystals with direct gaps over 1.2 eV, it missed the refractive index measured below the gap by 3% on average, while Abbe numbers were about a quarter too high, and absorption near the edge was often only half the measured."}, "notes": ["If p, d or f levels of Au and I form a band edge, spin–orbit coupling mixes them, which can shrink the spread between polarisations.", "Coordinates of k are in the reciprocal axes of the conventional cell."], "caution": "Some of these results are doubtful; see the notes after them.", "values": {"refractive_index_at_long_wavelengths": 3.16, "electronic_permittivity": 10.6, "refractive_index_at_589_nm": 1.56, "refractive_index_at_589_nm_by_polarisation": {"along b": 1.17, "along c": 1.15, "perpendicular to the bc plane": 2.35}, "birefringence_at_long_wavelengths": 1.765, "birefringence_at_589_nm": 1.205, "abbe_number": null, "onset_of_direct_absorption_at_1_per_μm_eV": 0.75, "onset_above_band_gap_eV": 0.06, "onset_of_direct_absorption_at_10_per_μm_eV": 1.06, "direct_absorption_at_589_nm_per_μm": 33, "efficiency_of_an_ideal_solar_cell_0.5_μm_thick_by_direct_absorption_percent": 21.6}, "structure": {"cell": {"a": 13.279, "b": 7.899, "c": 8.397, "beta": 123.02}, "sites": [["Rb", "4i", 0.2438, 0, 0.7671], ["Au", "2a", 0, 0, 0], ["Au", "2d", 0, 0.5, 0.5], ["I", "8j", 0.0303, 0.2618, 0.3023], ["Br", "4i", 0.2188, 0, 0.158]], "relaxed_in": "r²SCAN+rVV10", "starting_structure": "a calculated one, made by putting other elements into a structure from the Materials Project or the Crystallography Open Database and relaxing it with the learned potential PET-OMat"}, "ground_state": {"method": "r²SCAN+rVV10", "program": "dft", "energy_above_hull_meV_per_atom": 0, "magnetic_order": "none"}, "notes_on_the_results": {"notes": ["Every transition is moved up by 0.28 eV, which makes the least direct gap 0.74 eV, as in HSE06. The band gap in HSE06 is 0.68 eV, and without phonons nothing is absorbed between the two.", "The transition across r²SCAN+rVV10's least direct gap, at a point near k = (0, 0.48, 0), is allowed: its Kane energy 2|p|²/m is 3.05 eV, as a mean over polarisations.", "Some polarisation reaches 1 per μm at 0.74 eV, and at 1.80 eV all of them do, a spread of 1.06 eV. The first polarisation lies along c and the last nearly perpendicular to the bc plane, 86° apart.", "Up to 8 eV, the mean ε₂, smoothed by 0.1 eV, has peaks of 16 at 1.6 eV, 2.9 at 3.2 eV and 5.2 at 7.6 eV.", "Light of 589 nm lies above the direct gap, so the index there is the real part of a complex one, which we haven't tested and which can change fast with the wavelength. The mean index doesn't rise from 656 nm to 486, where it is 1.91 and 1.53, so it has no Abbe number.", "The mean indices, the absorption, its onsets and the efficiency are from n and k averaged over the three principal polarisations, whose permittivities are the eigenvalues of the complex tensor. The electronic permittivity is the mean of those eigenvalues in the static limit, and so needn't be the mean index squared. At 589 nm the three polarisations have indices of 1.15, 1.17 and 2.34, and coefficients 4πk/λ of 45, 50 and 3.5 per μm. The onsets that are given for single polarisations are for linear ones, which needn't be these. Where the polarisations differ much, a real film or powder can be far from their mean, depending on its grains' size and orientation. Strong transitions at lower photon energies push at least one polarisation's ε₁ near or below zero there. Local fields and those transitions' lifetimes would move and weaken that resonance, so the values at this wavelength are only rough.", "Sunlight (AM1.5G) offers 61.0 mA/cm² above the band gap of 0.68 eV, of which a film 500 nm thick on a mirror, with no reflection at its front, absorbs 57.7 by direct transitions. With only the radiative loss of a perfect absorber with that gap, a film's efficiency would be 21.6%.", "Where absorption is strong near so narrow a direct gap, a small error in that gap changes the index greatly, even at long wavelengths. So the index, the permittivity and any birefringence may be far off.", "Spin–orbit coupling, which is left out, narrows the band gap by 0.08 eV, but hardly changes the least direct one.", "The onsets share the error of HSE06's gap. In our one test on a compound with trivalent Cu, Ag or Au, the mixed-valent AgO, HSE06's gap was a few tenths of an eV narrower than the measured one. But that measurement is probably of its wider, direct gap, so the test may show no error. HSE06 often overstates other metals' gaps between d levels.", "The remaining notes are on the crystal's structure and ground state.", "In r²SCAN+rVV10, a gap as narrow as this crystal's is often half the real one, or less."]}, "run_times": {"this_property": ["HSE06 single point with band energies (10 atoms, 48 k-points, bands at 9 k-points): 68 s on 16 vCPUs (Intel Xeon).", "r²SCAN+rVV10 single point with independent-particle optics (10 atoms, 100 k-points, 132 bands, k·p interpolation between the k-points): 2.4 min on 4 vCPUs (Intel Xeon).", "r²SCAN+rVV10 single point with independent-particle optics (10 atoms, 100 k-points, 1 k-point for the optics, 15 empty bands): 27 s on 16 vCPUs (Intel Xeon).", "Together these used 35 vCPU-minutes."]}}